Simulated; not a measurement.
{"series": "A film of polar (Pca2₁) Hf₀.₅Zr₀.₅O₂, at the polar bulk's lattice, between Ni(111) electrodes", "what_changes": "the film's orientation", "about": "These values are gathered from the members' own records, and the series may have further members that aren't given here. A pair of members is compared in the methods that have both. The methods disagree on it if two put it in opposite orders, each by more than any stated margin, and it's otherwise too close to tell if one is within that margin. Signs are counted likewise. A percentage is null where the mean size is within the margin. Agreement between methods doesn't show that they're right.", "quantities": [{"quantity": "the electron barrier at the top electrode, with the polarisation pointing towards it, with HSE06's band edges, in eV", "methods_and_checks": ["Each is a shorted, periodic stack at 0 K, relaxed in r²SCAN+rVV10 in VASP from one domain, with interfaces that the learned potential PET-MAD proposed. The other methods are single points on that structure. The electrodes are strained onto the film, by amounts and in cells that can differ between members. An alloy is one ordered arrangement. A stack with an electrode of pure Fe, Co or Ni has collinear spin, and any other has no spin, even if it's magnetic. A barrier is the distance from the Fermi level to the film's band edge, extrapolated to its outermost cations along the straight line of the electrostatic potential at its middle's atoms, whose slope is the field. In a polar (001) fluorite that line is fitted with a tail from each face, which falls to 31% a plane, so its field is the one that the middle would have without the faces' distortions. The values with HSE06's edges are r²SCAN+rVV10's, moved by HSE06's shift of the edge in the film's bulk, so for one bulk their changes are r²SCAN+rVV10's own. These ideal interfaces miss our marks against measured ones, which are rough, oxidised and full of defects. Our 52 barriers with HSE06's edges are a mean of 0.6 eV (28%) off, counting three that we couldn't calculate as wholly wrong, and their changes between electrodes 0.47 eV (94%), with 71% of signs right. In GaN the Fermi level always came out too near the valence band, by up to 1.2 eV. In our own tests, HSE06 in the whole stack differed from its edges alone by a mean of 0.15 eV, and by up to 0.7 (25%). An electrode twice as thick moved two stacks' barriers by up to 0.07 eV (3%), and Quantum ESPRESSO matched VASP's PBEsol barriers to a mean of 0.01 eV (under 1%). Faces of nearly the same energy can have very different barriers, and the search can miss a lower one. Between HfO₂, Hf₀.₅Zr₀.₅O₂ and ZrO₂ on one electrode, beyond the usual shift between those films, 30% of the barriers differed by over 0.25 eV (14% of their mean), and the worst by 2.5 eV, which can reverse the change on switching. So such a difference may come from the face that was found, and not from the film or electrode."], "members": [{"member": "(001), 8 cation planes thick", "note": "Its cell has 79 Å², with an electrode strained by up to 4%.", "HSE06's edges on r²SCAN+rVV10's line-up": 2.89}, {"member": "(111), 6 cation planes thick", "note": "Its cell has 45 Å², with an electrode strained by up to 3%.", "HSE06's edges on r²SCAN+rVV10's line-up": 2.08}]}, {"quantity": "the electron barrier at the top electrode, with the polarisation pointing towards it, in eV", "methods_and_checks": ["Each is a shorted, periodic stack at 0 K, relaxed in r²SCAN+rVV10 in VASP from one domain, with interfaces that the learned potential PET-MAD proposed. The other methods are single points on that structure. The electrodes are strained onto the film, by amounts and in cells that can differ between members. An alloy is one ordered arrangement. A stack with an electrode of pure Fe, Co or Ni has collinear spin, and any other has no spin, even if it's magnetic. A barrier is the distance from the Fermi level to the film's band edge, extrapolated to its outermost cations along the straight line of the electrostatic potential at its middle's atoms, whose slope is the field. In a polar (001) fluorite that line is fitted with a tail from each face, which falls to 31% a plane, so its field is the one that the middle would have without the faces' distortions. These ideal interfaces miss our marks against measured ones, which are rough, oxidised and full of defects. Our 52 barriers with HSE06's edges are a mean of 0.6 eV (28%) off, counting three that we couldn't calculate as wholly wrong, and their changes between electrodes 0.47 eV (94%), with 71% of signs right. In GaN the Fermi level always came out too near the valence band, by up to 1.2 eV. In our own tests, HSE06 in the whole stack differed from its edges alone by a mean of 0.15 eV, and by up to 0.7 (25%). An electrode twice as thick moved two stacks' barriers by up to 0.07 eV (3%), and Quantum ESPRESSO matched VASP's PBEsol barriers to a mean of 0.01 eV (under 1%). Faces of nearly the same energy can have very different barriers, and the search can miss a lower one. Between HfO₂, Hf₀.₅Zr₀.₅O₂ and ZrO₂ on one electrode, beyond the usual shift between those films, 30% of the barriers differed by over 0.25 eV (14% of their mean), and the worst by 2.5 eV, which can reverse the change on switching. So such a difference may come from the face that was found, and not from the film or electrode."], "members": [{"member": "(001), 8 cation planes thick", "note": "Its cell has 79 Å², with an electrode strained by up to 4%.", "r²SCAN+rVV10": 2.47, "PBEsol": 2.27, "LDA": 2.23, "RPBE": 2.32}, {"member": "(111), 6 cation planes thick", "note": "Its cell has 45 Å², with an electrode strained by up to 3%.", "r²SCAN+rVV10": 1.66, "PBEsol": 1.5, "LDA": 1.47, "RPBE": 1.54}], "agreement": {"margin": 0.05, "all methods": {"on_each_member's_sign": {"agree": 2, "disagree": 0}, "on_each_pair's_order": {"agree": 1, "disagree": 0}}, "PBEsol against r²SCAN+rVV10": {"on_each_member's_sign": {"agree": 2, "disagree": 0}, "on_each_pair's_order": {"agree": 1, "disagree": 0}, "mean_difference": -0.18, "mean_absolute_difference_as_percent_of_the_mean_size": 8.7, "mean_absolute_difference_in_changes_between_members_as_percent_of_their_mean_size": 4.9}, "LDA against r²SCAN+rVV10": {"on_each_member's_sign": {"agree": 2, "disagree": 0}, "on_each_pair's_order": {"agree": 1, "disagree": 0}, "mean_difference": -0.215, "mean_absolute_difference_as_percent_of_the_mean_size": 10.4, "mean_absolute_difference_in_changes_between_members_as_percent_of_their_mean_size": 6.2}, "RPBE against r²SCAN+rVV10": {"on_each_member's_sign": {"agree": 2, "disagree": 0}, "on_each_pair's_order": {"agree": 1, "disagree": 0}, "mean_difference": -0.135, "mean_absolute_difference_as_percent_of_the_mean_size": 6.5, "mean_absolute_difference_in_changes_between_members_as_percent_of_their_mean_size": 3.7}}}, {"quantity": "the electron barrier at the top electrode, with the polarisation pointing away from it, with HSE06's band edges, in eV", "methods_and_checks": ["Each is a shorted, periodic stack at 0 K, relaxed in r²SCAN+rVV10 in VASP from one domain, with interfaces that the learned potential PET-MAD proposed. The other methods are single points on that structure. The electrodes are strained onto the film, by amounts and in cells that can differ between members. An alloy is one ordered arrangement. A stack with an electrode of pure Fe, Co or Ni has collinear spin, and any other has no spin, even if it's magnetic. A barrier is the distance from the Fermi level to the film's band edge, extrapolated to its outermost cations along the straight line of the electrostatic potential at its middle's atoms, whose slope is the field. In a polar (001) fluorite that line is fitted with a tail from each face, which falls to 31% a plane, so its field is the one that the middle would have without the faces' distortions. The values with HSE06's edges are r²SCAN+rVV10's, moved by HSE06's shift of the edge in the film's bulk, so for one bulk their changes are r²SCAN+rVV10's own. These ideal interfaces miss our marks against measured ones, which are rough, oxidised and full of defects. Our 52 barriers with HSE06's edges are a mean of 0.6 eV (28%) off, counting three that we couldn't calculate as wholly wrong, and their changes between electrodes 0.47 eV (94%), with 71% of signs right. In GaN the Fermi level always came out too near the valence band, by up to 1.2 eV. In our own tests, HSE06 in the whole stack differed from its edges alone by a mean of 0.15 eV, and by up to 0.7 (25%). An electrode twice as thick moved two stacks' barriers by up to 0.07 eV (3%), and Quantum ESPRESSO matched VASP's PBEsol barriers to a mean of 0.01 eV (under 1%). Faces of nearly the same energy can have very different barriers, and the search can miss a lower one. Between HfO₂, Hf₀.₅Zr₀.₅O₂ and ZrO₂ on one electrode, beyond the usual shift between those films, 30% of the barriers differed by over 0.25 eV (14% of their mean), and the worst by 2.5 eV, which can reverse the change on switching. So such a difference may come from the face that was found, and not from the film or electrode."], "members": [{"member": "(001), 8 cation planes thick", "note": "Its cell has 79 Å², with an electrode strained by up to 4%.", "HSE06's edges on r²SCAN+rVV10's line-up": 2.19}, {"member": "(111), 6 cation planes thick", "note": "Its cell has 45 Å², with an electrode strained by up to 3%.", "HSE06's edges on r²SCAN+rVV10's line-up": 1.98}]}, {"quantity": "the electron barrier at the top electrode, with the polarisation pointing away from it, in eV", "methods_and_checks": ["Each is a shorted, periodic stack at 0 K, relaxed in r²SCAN+rVV10 in VASP from one domain, with interfaces that the learned potential PET-MAD proposed. The other methods are single points on that structure. The electrodes are strained onto the film, by amounts and in cells that can differ between members. An alloy is one ordered arrangement. A stack with an electrode of pure Fe, Co or Ni has collinear spin, and any other has no spin, even if it's magnetic. A barrier is the distance from the Fermi level to the film's band edge, extrapolated to its outermost cations along the straight line of the electrostatic potential at its middle's atoms, whose slope is the field. In a polar (001) fluorite that line is fitted with a tail from each face, which falls to 31% a plane, so its field is the one that the middle would have without the faces' distortions. These ideal interfaces miss our marks against measured ones, which are rough, oxidised and full of defects. Our 52 barriers with HSE06's edges are a mean of 0.6 eV (28%) off, counting three that we couldn't calculate as wholly wrong, and their changes between electrodes 0.47 eV (94%), with 71% of signs right. In GaN the Fermi level always came out too near the valence band, by up to 1.2 eV. In our own tests, HSE06 in the whole stack differed from its edges alone by a mean of 0.15 eV, and by up to 0.7 (25%). An electrode twice as thick moved two stacks' barriers by up to 0.07 eV (3%), and Quantum ESPRESSO matched VASP's PBEsol barriers to a mean of 0.01 eV (under 1%). Faces of nearly the same energy can have very different barriers, and the search can miss a lower one. Between HfO₂, Hf₀.₅Zr₀.₅O₂ and ZrO₂ on one electrode, beyond the usual shift between those films, 30% of the barriers differed by over 0.25 eV (14% of their mean), and the worst by 2.5 eV, which can reverse the change on switching. So such a difference may come from the face that was found, and not from the film or electrode."], "members": [{"member": "(001), 8 cation planes thick", "note": "Its cell has 79 Å², with an electrode strained by up to 4%.", "r²SCAN+rVV10": 1.77, "PBEsol": 1.6, "LDA": 1.57, "RPBE": 1.64}, {"member": "(111), 6 cation planes thick", "note": "Its cell has 45 Å², with an electrode strained by up to 3%.", "r²SCAN+rVV10": 1.56, "PBEsol": 1.46, "LDA": 1.44, "RPBE": 1.48}], "agreement": {"margin": 0.05, "all methods": {"on_each_member's_sign": {"agree": 2, "disagree": 0}, "on_each_pair's_order": {"agree": 1, "disagree": 0}}, "PBEsol against r²SCAN+rVV10": {"on_each_member's_sign": {"agree": 2, "disagree": 0}, "on_each_pair's_order": {"agree": 1, "disagree": 0}, "mean_difference": -0.135, "mean_absolute_difference_as_percent_of_the_mean_size": 8.1, "mean_absolute_difference_in_changes_between_members_as_percent_of_their_mean_size": 33.3}, "LDA against r²SCAN+rVV10": {"on_each_member's_sign": {"agree": 2, "disagree": 0}, "on_each_pair's_order": {"agree": 1, "disagree": 0}, "mean_difference": -0.16, "mean_absolute_difference_as_percent_of_the_mean_size": 9.6, "mean_absolute_difference_in_changes_between_members_as_percent_of_their_mean_size": 38.1}, "RPBE against r²SCAN+rVV10": {"on_each_member's_sign": {"agree": 2, "disagree": 0}, "on_each_pair's_order": {"agree": 1, "disagree": 0}, "mean_difference": -0.105, "mean_absolute_difference_as_percent_of_the_mean_size": 6.3, "mean_absolute_difference_in_changes_between_members_as_percent_of_their_mean_size": 23.8}}}, {"quantity": "the upward polarisation in the film's middle, as a share of the bulk's at the same strain, after relaxing from the upward state", "methods_and_checks": ["Each is a shorted, periodic stack at 0 K, relaxed in r²SCAN+rVV10 in VASP from one domain, with interfaces that the learned potential PET-MAD proposed. The other methods are single points on that structure. The electrodes are strained onto the film, by amounts and in cells that can differ between members. An alloy is one ordered arrangement. A stack with an electrode of pure Fe, Co or Ni has collinear spin, and any other has no spin, even if it's magnetic. The barriers' changes on switching also miss our mark. Eight are a mean of 0.7 eV (130%) from measured ones, which is worse than guessing no change. SrRuO₃'s screening length on BaTiO₃ is 2.1 and 3.4 times two measured ones. An electrode twice as thick moved two stacks' changes by 0.05 eV (14 and 10%). Faces of nearly the same energy can have very different barriers, and the search can miss a lower one. Between HfO₂, Hf₀.₅Zr₀.₅O₂ and ZrO₂ on one electrode, beyond the usual shift between those films, 30% of the barriers differed by over 0.25 eV (14% of their mean), and the worst by 2.5 eV, which can reverse the change on switching. So such a difference may come from the face that was found, and not from the film or electrode."], "members": [{"member": "(001), 8 cation planes thick", "note": "Its cell has 79 Å², with an electrode strained by up to 4%.", "r²SCAN+rVV10": 1.11}, {"member": "(111), 6 cation planes thick", "note": "Its cell has 45 Å², with an electrode strained by up to 3%.", "r²SCAN+rVV10": 1.03}]}, {"quantity": "the top electrode's electron barrier with the polarisation pointing away from it, less that with it pointing towards it, in eV", "methods_and_checks": ["Each is a shorted, periodic stack at 0 K, relaxed in r²SCAN+rVV10 in VASP from one domain, with interfaces that the learned potential PET-MAD proposed. The other methods are single points on that structure. The electrodes are strained onto the film, by amounts and in cells that can differ between members. An alloy is one ordered arrangement. A stack with an electrode of pure Fe, Co or Ni has collinear spin, and any other has no spin, even if it's magnetic. A barrier is the distance from the Fermi level to the film's band edge, extrapolated to its outermost cations along the straight line of the electrostatic potential at its middle's atoms, whose slope is the field. In a polar (001) fluorite that line is fitted with a tail from each face, which falls to 31% a plane, so its field is the one that the middle would have without the faces' distortions. A cubic electrode on a perovskite starts from one registry in both polarities, and otherwise each polarity has its own lowest interfaces. A change in their bonding can outweigh the imperfect screening, and reverse the sign. The barriers' changes on switching also miss our mark. Eight are a mean of 0.7 eV (130%) from measured ones, which is worse than guessing no change. SrRuO₃'s screening length on BaTiO₃ is 2.1 and 3.4 times two measured ones. An electrode twice as thick moved two stacks' changes by 0.05 eV (14 and 10%). Faces of nearly the same energy can have very different barriers, and the search can miss a lower one. Between HfO₂, Hf₀.₅Zr₀.₅O₂ and ZrO₂ on one electrode, beyond the usual shift between those films, 30% of the barriers differed by over 0.25 eV (14% of their mean), and the worst by 2.5 eV, which can reverse the change on switching. So such a difference may come from the face that was found, and not from the film or electrode."], "members": [{"member": "(001), 8 cation planes thick", "note": "Its cell has 79 Å², with an electrode strained by up to 4%.", "r²SCAN+rVV10": -0.7, "PBEsol": -0.67, "LDA": -0.67, "RPBE": -0.69}, {"member": "(111), 6 cation planes thick", "note": "Its cell has 45 Å², with an electrode strained by up to 3%.", "r²SCAN+rVV10": -0.1, "PBEsol": -0.05, "LDA": -0.03, "RPBE": -0.07}], "agreement": {"margin": 0.05, "all methods": {"on_each_member's_sign": {"agree": 1, "disagree": 0, "too_close_to_tell": 1}, "on_each_pair's_order": {"agree": 1, "disagree": 0}}, "PBEsol against r²SCAN+rVV10": {"on_each_member's_sign": {"agree": 1, "disagree": 0, "too_close_to_tell": 1}, "on_each_pair's_order": {"agree": 1, "disagree": 0}, "mean_difference": 0.04, "mean_absolute_difference_as_percent_of_the_mean_size": 10.0, "mean_absolute_difference_in_changes_between_members_as_percent_of_their_mean_size": 3.3}, "LDA against r²SCAN+rVV10": {"on_each_member's_sign": {"agree": 1, "disagree": 0, "too_close_to_tell": 1}, "on_each_pair's_order": {"agree": 1, "disagree": 0}, "mean_difference": 0.05, "mean_absolute_difference_as_percent_of_the_mean_size": 12.5, "mean_absolute_difference_in_changes_between_members_as_percent_of_their_mean_size": 6.7}, "RPBE against r²SCAN+rVV10": {"on_each_member's_sign": {"agree": 2, "disagree": 0}, "on_each_pair's_order": {"agree": 1, "disagree": 0}, "mean_difference": 0.02, "mean_absolute_difference_as_percent_of_the_mean_size": 5.0, "mean_absolute_difference_in_changes_between_members_as_percent_of_their_mean_size": 3.3}}}, {"quantity": "the top electrode's effective screening length, in Å", "methods_and_checks": ["Each is a shorted, periodic stack at 0 K, relaxed in r²SCAN+rVV10 in VASP from one domain, with interfaces that the learned potential PET-MAD proposed. The other methods are single points on that structure. The electrodes are strained onto the film, by amounts and in cells that can differ between members. An alloy is one ordered arrangement. A stack with an electrode of pure Fe, Co or Ni has collinear spin, and any other has no spin, even if it's magnetic. A barrier is the distance from the Fermi level to the film's band edge, extrapolated to its outermost cations along the straight line of the electrostatic potential at its middle's atoms, whose slope is the field. In a polar (001) fluorite that line is fitted with a tail from each face, which falls to 31% a plane, so its field is the one that the middle would have without the faces' distortions. The effective screening length is ε₀ times the barrier's change on switching, over the displacement field's. A cubic electrode on a perovskite starts from one registry in both polarities, and otherwise each polarity has its own lowest interfaces. A change in their bonding can outweigh the imperfect screening, and reverse the sign. The barriers' changes on switching also miss our mark. Eight are a mean of 0.7 eV (130%) from measured ones, which is worse than guessing no change. SrRuO₃'s screening length on BaTiO₃ is 2.1 and 3.4 times two measured ones. An electrode twice as thick moved two stacks' changes by 0.05 eV (14 and 10%). Faces of nearly the same energy can have very different barriers, and the search can miss a lower one. Between HfO₂, Hf₀.₅Zr₀.₅O₂ and ZrO₂ on one electrode, beyond the usual shift between those films, 30% of the barriers differed by over 0.25 eV (14% of their mean), and the worst by 2.5 eV, which can reverse the change on switching. So such a difference may come from the face that was found, and not from the film or electrode."], "members": [{"member": "(001), 8 cation planes thick", "note": "Its cell has 79 Å², with an electrode strained by up to 4%.", "r²SCAN+rVV10": -0.049}, {"member": "(111), 6 cation planes thick", "note": "Its cell has 45 Å², with an electrode strained by up to 3%.", "r²SCAN+rVV10": -0.014}]}, {"quantity": "the field along the polarisation, in MV/cm", "methods_and_checks": ["Each is a shorted, periodic stack at 0 K, relaxed in r²SCAN+rVV10 in VASP from one domain, with interfaces that the learned potential PET-MAD proposed. The other methods are single points on that structure. The electrodes are strained onto the film, by amounts and in cells that can differ between members. An alloy is one ordered arrangement. A stack with an electrode of pure Fe, Co or Ni has collinear spin, and any other has no spin, even if it's magnetic. A barrier is the distance from the Fermi level to the film's band edge, extrapolated to its outermost cations along the straight line of the electrostatic potential at its middle's atoms, whose slope is the field. In a polar (001) fluorite that line is fitted with a tail from each face, which falls to 31% a plane, so its field is the one that the middle would have without the faces' distortions. A cubic electrode on a perovskite starts from one registry in both polarities, and otherwise each polarity has its own lowest interfaces. A change in their bonding can outweigh the imperfect screening, and reverse the sign. The barriers' changes on switching also miss our mark. Eight are a mean of 0.7 eV (130%) from measured ones, which is worse than guessing no change. SrRuO₃'s screening length on BaTiO₃ is 2.1 and 3.4 times two measured ones. An electrode twice as thick moved two stacks' changes by 0.05 eV (14 and 10%). Faces of nearly the same energy can have very different barriers, and the search can miss a lower one. Between HfO₂, Hf₀.₅Zr₀.₅O₂ and ZrO₂ on one electrode, beyond the usual shift between those films, 30% of the barriers differed by over 0.25 eV (14% of their mean), and the worst by 2.5 eV, which can reverse the change on switching. So such a difference may come from the face that was found, and not from the film or electrode."], "members": [{"member": "(001), 8 cation planes thick", "note": "Its cell has 79 Å², with an electrode strained by up to 4%.", "r²SCAN+rVV10": 3.99, "PBEsol": 3.83, "LDA": 3.8, "RPBE": 3.92}, {"member": "(111), 6 cation planes thick", "note": "Its cell has 45 Å², with an electrode strained by up to 3%.", "r²SCAN+rVV10": 0.71, "PBEsol": 0.31, "LDA": 0.18, "RPBE": 0.45}], "agreement": {"margin": 0.3, "all methods": {"on_each_member's_sign": {"agree": 1, "disagree": 0, "too_close_to_tell": 1}, "on_each_pair's_order": {"agree": 1, "disagree": 0}}, "PBEsol against r²SCAN+rVV10": {"on_each_member's_sign": {"agree": 2, "disagree": 0}, "on_each_pair's_order": {"agree": 1, "disagree": 0}, "mean_difference": -0.28, "mean_absolute_difference_as_percent_of_the_mean_size": 11.9, "mean_absolute_difference_in_changes_between_members_as_percent_of_their_mean_size": 7.3}, "LDA against r²SCAN+rVV10": {"on_each_member's_sign": {"agree": 1, "disagree": 0, "too_close_to_tell": 1}, "on_each_pair's_order": {"agree": 1, "disagree": 0}, "mean_difference": -0.36, "mean_absolute_difference_as_percent_of_the_mean_size": 15.3, "mean_absolute_difference_in_changes_between_members_as_percent_of_their_mean_size": 10.4}, "RPBE against r²SCAN+rVV10": {"on_each_member's_sign": {"agree": 2, "disagree": 0}, "on_each_pair's_order": {"agree": 1, "disagree": 0}, "mean_difference": -0.165, "mean_absolute_difference_as_percent_of_the_mean_size": 7.0, "mean_absolute_difference_in_changes_between_members_as_percent_of_their_mean_size": 5.8}}}]}